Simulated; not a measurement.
{"formula": "La3Au2In3", "space_group": "P-62m", "property": "Mössbauer parameters", "of": {"nucleus": "197Au"}, "method": {"name": "r²SCAN", "program": "dft", "known_error": "Those of linear gold(I) were 11 to 38% too small, and those of square-planar gold(III) up to 1.9 mm/s off, most of all where the measured one is near zero."}, "notes": ["Spin–orbit coupling is left out, which can move the gradients at and beside Au and In. In our tests it moved some heavy elements' by next to nothing, and Bi's in Bi₂Se₃ by over half.", "The line was fitted to shifts from −1.47 to +2.45 mm/s, so one outside that range may be further off."], "structure": {"cell": {"a": 8.017, "c": 3.988}, "sites": [["La", "3f", 0.4097, 0, 0], ["Au", "2d", "1/3", "2/3", 0.5], ["In", "3g", 0.7726, 0, 0.5]], "relaxed_in": "r²SCAN", "starting_structure": "a calculated one from the Alexandria database"}, "values": {"sites": {"Au": {"isomer_shift_mm_per_s": null, "quadrupole_splitting_mm_per_s": 2.2, "Vzz_1e21_V_per_m2": 20.8, "asymmetry": 0, "Vzz_axis": "along c"}}}, "ground_state": {"method": "r²SCAN", "program": "dft", "energy_above_hull_meV_per_atom": 45, "magnetic_order": "none"}, "notes_on_the_results": {"notes": ["The parameters are for atoms at rest. Velocities are for the γ ray of 77.3 keV. The splitting has the sign of eQVzz, for the ground level's tabulated quadrupole moment Q of +547 mb (Stone, IAEA, INDC(NDS)-0833, 2021).", "At Au the isomer shift comes out as +6.97 mm/s.", "By Löwdin's projections in the DFT code, Au's d orbitals hold 9.55 electrons, and dxy + dx²−y² − (dxz + dyz)/2 − dz² is 0.00, with z along the axis of Vzz. These counts move charge from anions to cations, so they compare only between sites with like neighbours, and to about 0.03 electron. A positive imbalance makes Vzz more positive, but uneven p orbitals, which aren't counted, often outweigh it.", "The isomer shift is against a source in Pt, from the density at the nucleus by a straight line that is fitted to the measured shifts of 12 sites. It misses those by nearly a fifth of their range, so the shift isn't given as a value."]}, "run_times": {"this_property": ["r²SCAN single point with electric field gradients (8 atoms, 2,100 k-points): 71 s on 4 vCPUs (Intel Xeon).", "r²SCAN single point with electric field gradients on a coarser k-mesh as a check (8 atoms, 1,024 k-points): 43 s on 4 vCPUs (Intel Xeon).", "r²SCAN single point (8 atoms, 468 k-points): 30 s on 4 vCPUs (AMD EPYC).", "Together these used 9.6 vCPU-minutes."]}}